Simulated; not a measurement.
{"formula": "Ti(N3)Cl3", "space_group": "P-1", "property": "dielectric response", "method": {"name": "r²SCAN perturbation theory for the field, and r²SCAN+rVV10 finite displacements for the vibrations, at 0 K", "program": "dft", "known_error": "In our tests against measurements, in r²SCAN, electronic permittivities under 5, in transition metals' compounds, were typically 10% off (4 crystals), and static ones under 20 were 4% off (85, mostly measured at room temperature)."}, "notes": ["The indices and the reflectance, at normal incidence, hold well below the gap and above the vibrations, and the polarisability is by Clausius and Mossotti's relation. A single permittivity is a mean over directions, and the single index and the reflectance follow from the mean electronic permittivity. The principal indices are listed lowest first, and the birefringence is their spread.", "Tensors have x along a and y in the plane of a and b, and a Born tensor is that of the atom at its site's listed position, with a row for each direction of the field. An element's sites are numbered in the structure's order.", "The listed frequencies are harmonic, at Γ and transverse, with each degenerate set given once. Stability away from Γ wasn't calculated.", "The remaining notes are on the crystal's structure and ground state.", "r²SCAN makes azides too stable beside N₂. So an azide can seem stable though the real one would release energy by giving off N₂.", "The gap in r²SCAN+rVV10 is typically 20 to 30% too narrow, by our tests."], "values": {"static_permittivity": 5.9, "electronic_permittivity": 3.68, "ionic_permittivity": 2.22, "refractive_index": 1.92, "principal_refractive_indices": [1.813, 1.899, 2.039], "birefringence": 0.226, "reflectance_below_the_gap": 0.099, "electronic_polarisability_Å3_per_formula_unit": 15.6, "static_permittivity_tensor": [[7.81, 0.03, -0.25], [0.03, 4.85, 0.4], [-0.25, 0.4, 5.05]], "electronic_permittivity_tensor": [[3.69, -0.17, -0.12], [-0.17, 3.71, 0.39], [-0.12, 0.39, 3.65]], "born_charges_e": [{"site": "Ti", "mean": 4.14, "tensor": [[4.7, 0.05, 0.23], [-0.07, 3.73, 0.08], [0.04, 0.25, 3.99]]}, {"site": "N1", "mean": -1.94, "tensor": [[-1.92, 0.95, -0.25], [1.0, -1.87, -1.14], [-0.04, -1.0, -2.02]]}, {"site": "N2", "mean": 1.15, "tensor": [[0.26, -0.63, -0.76], [-0.62, 1.85, 1.62], [-0.67, 1.38, 1.35]]}, {"site": "N3", "mean": -0.48, "tensor": [[-0.14, 0.28, 0.27], [0.26, -0.75, -0.59], [0.21, -0.53, -0.56]]}, {"site": "Cl1", "mean": -0.88, "tensor": [[-0.6, -0.47, 0.18], [-0.55, -1.51, 0.51], [0.26, 0.54, -0.55]]}, {"site": "Cl2", "mean": -0.89, "tensor": [[-0.52, -0.32, -0.4], [-0.2, -0.56, -0.57], [-0.39, -0.68, -1.6]]}, {"site": "Cl3", "mean": -1.09, "tensor": [[-1.78, 0.15, 0.73], [0.18, -0.88, 0.08], [0.59, 0.04, -0.62]]}], "infrared_active_frequencies_cm-1": [77, 101, 115, 122, 143, 160, 167, 204, 238, 272, 333, 407, 421, 448, 573, 670, 1295, 2210], "permittivity_that_each_adds": [0.18, 0.01, 0.03, 0.17, 0.01, 0.14, 0.17, 0.09, 0.16, 0.01, 0.43, 0.32, 0.13, 0.25, 0.0, 0.05, 0.04, 0.03], "other_optical_frequencies_cm-1": [65, 81, 97, 108, 117, 119, 142, 151, 185, 211, 218, 232, 307, 346, 378, 421, 429, 565, 669, 1315, 2215], "highest_polar_longitudinal_frequency_cm-1": 2232}, "structure": {"cell": {"a": 5.783, "b": 6.569, "c": 7.461, "alpha": 87.66, "beta": 82.78, "gamma": 79.11}, "sites": [["Ti", "2i", 0.2184, 0.4309, 0.1362], ["N", "2i", 0.1102, 0.3852, 0.8783], ["N", "2i", 0.2136, 0.2529, 0.7697], ["N", "2i", 0.3107, 0.1323, 0.6702], ["Cl", "2i", 0.1189, 0.1445, 0.2554], ["Cl", "2i", 0.2617, 0.583, 0.3857], ["Cl", "2i", 0.3922, 0.7351, 0.9621]], "relaxed_in": "r²SCAN+rVV10", "starting_structure": "a measured one from the Crystallography Open Database"}, "ground_state": {"method": "r²SCAN+rVV10", "program": "dft", "energy_above_hull_meV_per_atom": 268, "magnetic_order": "none"}, "notes_on_the_results": {"notes": ["Of the 2.22 that the ions add to the mean permittivity, 0.43 comes from the vibration at 333 cm⁻¹ (kinetic energy 50% Cl, 39% Ti and 11% N), 0.32 from that at 407 cm⁻¹ (48% Ti and 44% Cl) and 0.25 from that at 448 cm⁻¹ (54% Ti, 32% Cl and 14% N). The lowest vibration that adds 0.1 or more is at 77 cm⁻¹ (79% Cl and 15% N), and adds 0.18. The polar vibrations' mean frequency, weighted by what each adds and taken over inverse squares, is 178 cm⁻¹.", "The lowest optical vibration's kinetic energy is 68% Cl, 18% Ti and 14% N, and the highest one's 100% N.", "The structure's symmetry forbids piezoelectricity."]}, "run_times": {"this_property": ["r²SCAN+rVV10 finite-difference Γ-point phonons with their ground state (14 atoms, 60 k-points): 2.1 min on 16 vCPUs (Intel Xeon).", "r²SCAN DFPT permittivity and Born charges with their ground state (14 atoms, 60 k-points, further k-points of its own for the field's response): 13 s on 16 vCPUs (AMD EPYC).", "Together these used 37 vCPU-minutes."]}}